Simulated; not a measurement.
{"material": "Ag(001) on Ta-ended Ta₂B(001) (CuAl₂ structure)", "family": "metal films on borides", "design": {"metal": "Ag(001)", "substrate": "Ta2B(001):Ta"}, "interface": "Ag(001) on Ta-ended Ta₂B(001) (CuAl₂ structure)", "metal_structure": "fcc", "model": "A clean film on a clean face, at 0 K. It is strained to a common cell with at least six of its atoms to a layer, and never to a smaller one or a multiple of that, even where the two lattices match, so it usually meets the face at many different sites. The work of adhesion is the work to part them, or twice the metal's surface energy if that is less. The contact angle follows from it by the Young–Dupré equation.", "method": "r²SCAN+rVV10 with PAW at 450 eV, in the DFT code. The learned potential PET-MAD searched for the face's reconstruction and the film's placing, and DFT relaxed the lowest that it found, with the ceramic's lower half held and the film's outer layers rigid. There is no dipole correction. Each material's crystal and surface energy, and an insulator's band edges, were calculated once beforehand, and aren't among this design's timed runs.", "check_against_measurements": {"summary": "The work of adhesion was compared with published wetting, mostly read at second hand (Samsonov 1973, Passerone 2006 and 2007, and others). Nearly all is of liquid drops, whose works were divided by 0.78, the median ratio of the liquids' measured tensions to the calculated surface energies. On 18 pairs, changes were 1.21 J/m² off, against 1.36 for predicting none. All 18 were calculated to wet fully, though 13 were measured at over 90°, perhaps on oxidised faces. Each value is then twice the metal's surface energy, whatever the substrate. With one disputed pair, Cu on TiB₂, the method is no better than predicting no change. The height is unchecked. Those pairs are all on TiB₂, ZrB₂ and HfB₂, so the other borides are unchecked, as are films of Sb, Bi and compounds.", "properties": {"work of adhesion": {"bar": "missed, with an error in a change of 1.21 J/m² where at most 0.45 was allowed, and 55% of signs right where 80% were needed", "least_change_taken_as_resolved": "1.3 J/m²"}}}, "known_limit": "The work to part is the strained film's, while the metal's surface energy is the unstrained one. The contact angle, the cap on the work of adhesion and any interface energy therefore mix the two, and may be biased where the strain changes the film's area by over 5%, as it does in this cell. The size of that bias wasn't calculated.", "warnings": ["This face's ending names its highest atoms, or an ionic crystal's highest cation, which needn't make up its whole outer plane."], "caution": "Some of these results are doubtful; see the notes after them.", "work_of_adhesion_J_per_m2": 2.59, "work_to_part_J_per_m2": 3.36, "work_to_part_before_sides_relax_J_per_m2": 3.41, "work_to_part_by_PET_MAD_J_per_m2": 2.8, "contact_angle_degrees": 0, "metal_surface_energy_J_per_m2": 1.29, "ceramic_surface_energy_mean_of_both_faces_J_per_m2": 3.34, "first_layer_above_highest_ceramic_atom_angstrom": 2.41, "first_layer_to_nearest_ceramic_atom": {"Ag–Ta": {"least_angstrom": 2.82, "mean_angstrom": 2.88}, "Ag–B": {"least_angstrom": 3.45, "mean_angstrom": 3.91}}, "in_the_top_angstrom_of_a_cell_of_the_bare_face": "4 Ta", "area_angstrom2": 66.7, "film_principal_strains": [-0.0553, -0.0553], "angle_as_laid_between_film_shortest_in_plane_bond_and_face_shortest_repeat_degrees": 45.0, "k_mesh": [3, 3, 1], "crystals": ["Ta₂B is indexed in I4/mcm, with a = 5.775 Å, c = 4.853 Å, as DFT relaxed it. It started from the Crystallography Open Database's entry 1511330, which PET-MAD relaxed first."], "structure_relaxed_by_PET_MAD": {"cell_angstrom": [[5.775, 5.775, 0.0], [-5.775, 5.775, 0.0], [0.0, 0.0, 28.004]], "elements": ["Ta", "Ta", "Ta", "Ta", "Ta", "Ta", "Ta", "Ta", "B", "B", "B", "B", "Ta", "Ta", "Ta", "Ta", "Ta", "Ta", "Ta", "Ta", "B", "B", "B", "B", "Ta", "Ta", "Ta", "Ta", "Ta", "Ta", "Ta", "Ta", "B", "B", "B", "B", "Ta", "Ta", "Ta", "Ta", "Ta", "Ta", "Ta", "Ta", "B", "B", "B", "B", "Ag", "Ag", "Ag", "Ag", "Ag", "Ag", "Ag", "Ag", "Ag", "Ag", "Ag", "Ag", "Ag", "Ag", "Ag", "Ag", "Ag", "Ag", "Ag", "Ag", "Ag", "Ag", "Ag", "Ag", "Ag", "Ag", "Ag", "Ag", "Ag", "Ag", "Ag", "Ag", "Ag", "Ag", "Ag", "Ag"], "positions_angstrom": [[-0.97, 3.82, 13.454], [-0.988, 9.691, 13.462], [0.96, 7.734, 13.452], [0.982, 1.864, 13.458], [-3.817, 4.81, 13.452], [1.86, 4.788, 13.459], [3.817, 6.736, 13.45], [-1.864, 6.759, 13.462], [-2.889, 2.885, 12.213], [-2.889, 8.661, 12.299], [0.0, 11.548, 12.265], [-0.001, 5.774, 12.267], [1.909, 6.744, 11.032], [-3.859, 6.75, 11.028], [-0.971, 1.909, 11.031], [-0.976, 7.691, 11.029], [-1.91, 4.805, 11.032], [3.857, 4.799, 11.028], [0.969, 9.639, 11.032], [0.975, 3.858, 11.028], [0.0, -0.002, 9.837], [0.0, 5.774, 9.835], [-2.888, 2.886, 9.871], [2.887, 2.886, 9.824], [-0.963, 3.85, 8.572], [-0.963, 9.626, 8.572], [0.963, 7.7, 8.572], [0.963, 1.925, 8.572], [-3.85, 4.812, 8.572], [1.925, 4.812, 8.572], [3.85, 6.738, 8.572], [-1.925, 6.738, 8.572], [-2.888, 2.888, 7.351], [2.888, 2.888, 7.351], [5.775, 5.775, 7.35], [-0.0, 5.775, 7.35], [1.92, 6.743, 6.147], [-3.856, 6.743, 6.147], [-0.968, 1.92, 6.148], [-0.968, 7.695, 6.148], [-1.92, 4.808, 6.148], [3.855, 4.808, 6.148], [0.967, 9.63, 6.148], [0.967, 3.854, 6.148], [-0.0, 11.55, 5.5], [-0.0, 5.774, 5.5], [-2.888, 2.888, 5.5], [2.887, 2.888, 5.5], [4.492, 10.919, 15.944], [6.726, 9.252, 15.907], [2.282, 12.525, 15.914], [2.887, 8.64, 15.687], [5.151, 7.013, 15.938], [0.628, 10.274, 15.936], [7.014, 12.164, 15.933], [9.241, 10.57, 15.909], [4.786, 13.844, 15.915], [4.652, 12.397, 18.311], [6.816, 10.709, 18.308], [8.628, 8.672, 18.078], [2.604, 10.556, 18.127], [4.775, 8.904, 18.12], [6.602, 6.845, 18.315], [0.968, 8.372, 18.12], [3.138, 6.72, 18.121], [4.929, 4.666, 18.302], [4.785, 10.575, 20.466], [6.71, 8.65, 20.466], [2.86, 12.5, 20.466], [2.86, 8.65, 20.466], [4.785, 6.725, 20.466], [0.935, 10.575, 20.466], [6.71, 12.5, 20.466], [8.636, 10.575, 20.466], [4.785, 14.425, 20.466], [4.785, 12.5, 22.504], [6.71, 10.575, 22.504], [8.636, 8.65, 22.504], [2.86, 10.575, 22.504], [4.785, 8.65, 22.504], [6.71, 6.725, 22.504], [0.935, 8.65, 22.504], [2.86, 6.725, 22.504], [4.785, 4.8, 22.504]]}, "structure_relaxed_by_DFT": {"cell_angstrom": [[5.775, 5.775, 0.0], [-5.775, 5.775, 0.0], [0.0, 0.0, 28.004]], "elements": ["Ta", "Ta", "Ta", "Ta", "Ta", "Ta", "Ta", "Ta", "B", "B", "B", "B", "Ta", "Ta", "Ta", "Ta", "Ta", "Ta", "Ta", "Ta", "B", "B", "B", "B", "Ta", "Ta", "Ta", "Ta", "Ta", "Ta", "Ta", "Ta", "B", "B", "B", "B", "Ta", "Ta", "Ta", "Ta", "Ta", "Ta", "Ta", "Ta", "B", "B", "B", "B", "Ag", "Ag", "Ag", "Ag", "Ag", "Ag", "Ag", "Ag", "Ag", "Ag", "Ag", "Ag", "Ag", "Ag", "Ag", "Ag", "Ag", "Ag", "Ag", "Ag", "Ag", "Ag", "Ag", "Ag", "Ag", "Ag", "Ag", "Ag", "Ag", "Ag", "Ag", "Ag", "Ag", "Ag", "Ag", "Ag"], "positions_angstrom": [[-0.965, 3.782, 13.398], [-0.985, 9.661, 13.396], [0.962, 7.769, 13.398], [0.983, 1.889, 13.395], [-3.783, 4.811, 13.398], [1.889, 4.79, 13.395], [3.78, 6.738, 13.397], [-1.891, 6.758, 13.396], [-2.888, 2.887, 12.182], [-2.888, 8.662, 12.25], [-0.0, 11.55, 12.266], [-0.001, 5.775, 12.267], [1.919, 6.73, 10.984], [-3.847, 6.733, 10.979], [-0.955, 1.92, 10.984], [-0.958, 7.704, 10.98], [-1.92, 4.82, 10.984], [3.846, 4.817, 10.979], [0.954, 9.63, 10.984], [0.957, 3.846, 10.979], [-0.0, -0.0, 9.793], [-0.0, 5.775, 9.792], [-2.888, 2.888, 9.845], [2.887, 2.887, 9.804], [-0.963, 3.85, 8.572], [-0.963, 9.626, 8.572], [0.963, 7.7, 8.572], [0.963, 1.925, 8.572], [-3.85, 4.812, 8.572], [1.925, 4.812, 8.572], [3.85, 6.738, 8.572], [-1.925, 6.738, 8.572], [-2.888, 2.888, 7.351], [2.888, 2.888, 7.351], [5.775, 5.775, 7.35], [-0.0, 5.775, 7.35], [1.92, 6.743, 6.147], [-3.856, 6.743, 6.147], [-0.968, 1.92, 6.148], [-0.968, 7.695, 6.148], [-1.92, 4.808, 6.148], [3.855, 4.808, 6.148], [0.967, 9.63, 6.148], [0.967, 3.854, 6.148], [-0.0, 11.55, 5.5], [-0.0, 5.774, 5.5], [-2.888, 2.888, 5.5], [2.887, 2.888, 5.5], [4.496, 10.931, 15.849], [6.737, 9.266, 15.806], [2.275, 12.523, 15.81], [2.882, 8.654, 15.631], [5.156, 7.034, 15.845], [0.612, 10.279, 15.847], [7.028, 12.159, 15.844], [9.26, 10.574, 15.806], [4.793, 13.832, 15.809], [4.679, 12.402, 18.206], [6.825, 10.695, 18.204], [8.64, 8.662, 17.968], [2.629, 10.563, 18.03], [4.786, 8.896, 18.028], [6.615, 6.837, 18.206], [0.964, 8.404, 18.027], [3.121, 6.737, 18.026], [4.91, 4.688, 18.203], [4.793, 10.579, 20.336], [6.718, 8.654, 20.336], [2.868, 12.504, 20.336], [2.868, 8.654, 20.336], [4.793, 6.728, 20.336], [0.943, 10.579, 20.336], [6.718, 12.504, 20.336], [8.643, 10.579, 20.336], [4.793, 14.429, 20.336], [4.793, 12.504, 22.374], [6.718, 10.579, 22.374], [8.643, 8.654, 22.374], [2.868, 10.579, 22.374], [4.793, 8.654, 22.374], [6.718, 6.728, 22.374], [0.943, 8.654, 22.374], [2.868, 6.728, 22.374], [4.793, 4.804, 22.374]]}, "work_of_adhesion_is_capped": "The calculated work to part is larger than the metal's own work of cohesion, so the work of adhesion is the latter. The work to part is the interface's, and a margin of under about 0.1 J/m² doesn't settle which would break first.", "notes_on_the_results": {"warnings": ["The first layer's atoms have moved sideways against one another by 0.5 Å in rms, so that layer has turned or rearranged under the rest of the film, and the results are for that structure. In PET-MAD this placing takes 2.80 J/m² to part, against a median of 2.80 for all 16."]}, "run_times": ["search of a film's placings with PET-MAD (84 atoms): 49 s on 16 vCPUs (AMD EPYC).", "r²SCAN+rVV10 relaxation of a slab, 5 runs (36 to 84 atoms): 21 to 208 s each on 16 vCPUs (AMD EPYC, Intel Xeon)."]}